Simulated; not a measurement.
{"material": "YSi on BP(110)", "family": "semiconductors under one contact", "design": {"semiconductor": "BP", "face": "(110)", "contact": "YSi"}, "name": "YSi on BP(110)", "semiconductor": "BP", "semiconductor_face": "(110)", "contact": "YSi", "contact_structure": "CrB type", "contact_space_group": "Cmcm", "spin": "none, so any magnetic order is left out", "terminating_element": null, "segregated_element": null, "method": "Periodic cells of alternating semiconductor and contact, each with two interfaces and its own orientation of the contact, which takes the strain. The learned potential PET-MAD chose each cell's endings and arrangement. Our DFT code then relaxed all but the semiconductor's middle in r²SCAN (PAW, 480 eV). A barrier joins r²SCAN's Fermi level to the bulk's HSE06 band edges through the electrostatic potential in that middle, with spin–orbit coupling in the valence edge. It and the interface energy are means of the cell's two interfaces. The interface energy is against the bulk semiconductor and the strained contact, whose strain energy is the learned potential's, at the chemical potentials given, which are in the middle of any range that is left free, and against the pure element for any added atoms. That with no reservoir has each cell at the potentials that favour it least, of those that the two crystals allow. A relaxation has settled once its forces are under 0.12 eV/Å and the next step promises under 0.03 eV, or once they are under 0.35 eV/Å and two steps have gained under 0.03 eV.", "check_against_measurements": {"summary": "The calculated electron barriers were compared with 84 published values, for cleanly laid metals and a few silicides on 16 semiconductors, and their difference between two semiconductors under one contact was 0.42 eV off (root mean square), or 0.38 eV without two partly finished cases. Diamond, SiC, GaN and ZnO were then set aside, as their barriers had been 0.6 to 1.2 eV off in separate checks of changing the contact, and on the other eleven it was 0.30 eV off, against 0.58 eV for predicting none, with barriers that were 0.16 eV too low on average, and nearly 0.4 eV on ZnS, ZnTe and CdTe. The difference between two contacts on one III–V crystal was worse than predicting none, and so was that between two nitrides or other such compounds on Si or Ge. On Ge, counting a later comparison, six of the seven contacts that were calculated under 0.35 eV measure 0.49 to 0.60. The ordered alloys, InAs, GaSb, AlSb, AlP, BP, BAs, BeTe, CdSe, the polar faces of CdS, compound contacts on any of these but Si and Ge, hole barriers, interface energies and the effect of changing the face are unchecked.", "properties": {"electron barrier": {"bar": "missed, with an error in a change of 0.42 eV, against a bar of 0.40 and 1.50 for predicting no change, once two partly finished cases are counted", "least_change_taken_as_resolved": "0.45 eV"}}, "failed": {"a barrier's change between two contacts on one III–V crystal": "an error in a change of 0.22 eV, against a bar of 0.40 and 0.17 for predicting no change", "a barrier's change between two nitrides or other such compounds on Si or Ge": "an error in a change of 0.36 eV, against a bar of 0.40 and 0.26 for predicting no change"}}, "notes": ["every interface is clean and at 0 K; the search lets the outer 3 to 4 Å of each crystal mix, which for a reactive metal can take up most or all of the contact, as that may be only 11 Å thick", "the search is short and can miss the lowest arrangement, and the barriers have no image lowering or band bending", "the k-mesh is shifted to leave out the zone's centre, so states at a band's very edge aren't sampled; a negative barrier means that the Fermi level lies in the band, and its size is rough", "VASP supplied the band edges' small steps from the k-mesh to the true extrema, and the spin–orbit shift"], "caution": "Some of these results are doubtful; see the notes after them.", "electron_barrier_eV": 1.48, "hole_barrier_eV": 0.47, "hse06_band_gap_eV": 1.95, "interface_energy_J_per_m2": 0.53, "interface_energy_with_no_reservoir_J_per_m2": 1.65, "values_are": "means over the cells", "cells_without_a_result": 0, "barrier_standard_error_eV": 0.15, "barrier_standard_error_is": "from the difference between a cell's two interfaces", "chemical_potentials_against_the_elements_eV": {"B": -0.48, "P": -0.48, "Y": -0.92, "Si": -0.92}, "cells": [{"contact_face": "(111)", "contact_strains_percent": [-1.0, -6.8], "area_angstrom2": 29.0, "formula": "B25P29Si6Y9", "electron_barrier_eV": 1.53, "hole_barrier_eV": 0.41, "interface_energy_J_per_m2": 0.24, "k_mesh": [6, 6, 1], "largest_force_eV_per_angstrom": 0.058, "relaxation_settled": true, "thickest_mixed_layer_angstrom": 1.1, "contact_atoms": 15, "contact_atoms_over_3.6_angstrom_from_the_semiconductors": 6, "structure_from_the_learned_potential": {"lattice_angstrom": [[3.205, 4.532, 0.0], [-3.205, 4.532, 0.0], [-1.576, 0.042, 33.563]], "species": ["Y", "Si", "P", "Y", "Y", "P", "B", "B", "P", "P", "P", "P", "B", "B", "B", "P", "B", "P", "B", "P", "B", "P", "B", "P", "B", "P", "B", "P", "B", "P", "B", "P", "B", "P", "B", "P", "B", "P", "B", "P", "B", "P", "B", "P", "B", "P", "B", "P", "B", "P", "P", "B", "P", "B", "B", "P", "P", "Y", "P", "Y", "Si", "Y", "Si", "Si", "Y", "Y", "Si", "Si", "Y"], "cartesian_positions_angstrom": [[-0.588, 6.009, -13.543], [0.524, 3.405, -13.416], [0.314, 1.59, -11.803], [-1.751, 3.385, -11.193], [1.441, 4.473, -10.746], [-0.979, 6.135, -10.643], [1.545, 6.723, -8.853], [-1.536, 6.833, -8.816], [-0.054, 3.295, -8.809], [0.046, 7.993, -8.752], [1.581, 5.651, -7.252], [-1.575, 5.664, -7.232], [-0.008, 4.498, -7.216], [0.019, 0.045, -7.176], [1.616, 2.274, -5.62], [0.007, 7.947, -5.6], [-1.61, 2.262, -5.62], [-0.002, 3.39, -5.609], [0.0, 0.0, -4.006], [-1.602, 5.665, -4.006], [0.0, 4.532, -4.006], [1.602, 5.665, -4.006], [1.602, 2.266, -2.403], [0.0, 7.931, -2.403], [1.602, 6.798, -2.403], [0.0, 3.399, -2.403], [3.205, 4.532, -0.801], [-1.602, 5.665, -0.801], [0.0, 4.532, -0.801], [1.602, 5.665, -0.801], [1.602, 2.266, 0.801], [0.0, 7.931, 0.801], [-1.602, 2.266, 0.801], [0.0, 3.399, 0.801], [0.0, 0.0, 2.403], [-1.602, 5.665, 2.403], [0.0, 4.532, 2.403], [1.602, 5.665, 2.403], [1.602, 2.266, 4.006], [0.0, 7.931, 4.006], [1.602, 6.798, 4.006], [0.0, 3.399, 4.006], [-0.013, -0.001, 5.61], [-1.606, 5.655, 5.616], [0.008, 4.53, 5.625], [1.601, 5.675, 5.6], [-1.609, 2.292, 7.182], [-0.016, 7.922, 7.21], [1.599, 2.24, 7.229], [0.006, 3.389, 7.243], [1.598, 5.731, 8.76], [3.149, 4.528, 8.798], [-1.611, 5.605, 8.832], [0.037, 4.545, 8.848], [-1.578, 6.678, 10.42], [-0.281, 8.178, 10.543], [0.351, 3.665, 10.651], [1.557, 6.274, 11.523], [-1.712, 5.651, 12.124], [0.291, 3.901, 13.674], [-0.722, 6.725, 13.798], [-2.846, 4.762, 14.458], [1.462, 6.591, 14.571], [1.22, 4.888, 16.385], [-0.899, 6.755, 16.62], [-0.905, 3.104, 17.214], [0.182, 0.437, 17.429], [-0.026, 7.801, 19.228], [1.066, 5.133, 19.344]]}, "structure_relaxed_in_r2scan": {"lattice_angstrom": [[3.205, 4.532, 0.0], [-3.205, 4.532, 0.0], [-1.545, -0.031, 33.616]], "species": ["Y", "Si", "P", "Y", "Y", "P", "B", "B", "P", "P", "P", "P", "B", "B", "B", "P", "B", "P", "B", "P", "B", "P", "B", "P", "B", "P", "B", "P", "B", "P", "B", "P", "B", "P", "B", "P", "B", "P", "B", "P", "B", "P", "B", "P", "B", "P", "B", "P", "B", "P", "P", "B", "P", "B", "B", "P", "P", "Y", "P", "Y", "Si", "Y", "Si", "Si", "Y", "Y", "Si", "Si", "Y"], "cartesian_positions_angstrom": [[-0.608, 6.073, -13.513], [0.524, 3.483, -13.417], [0.302, 1.628, -11.778], [-1.749, 3.426, -11.176], [1.449, 4.475, -10.726], [-0.966, 6.142, -10.646], [1.536, 6.722, -8.841], [-1.538, 6.833, -8.82], [-0.058, 3.289, -8.8], [0.037, 7.991, -8.739], [1.579, 5.639, -7.237], [-1.58, 5.658, -7.232], [-0.005, 4.49, -7.218], [0.013, 0.04, -7.173], [1.615, 2.273, -5.622], [0.008, 7.941, -5.598], [-1.612, 2.256, -5.619], [-0.006, 3.383, -5.608], [0.0, 0.0, -4.006], [-1.602, 5.665, -4.006], [0.0, 4.532, -4.006], [1.602, 5.665, -4.006], [1.602, 2.266, -2.403], [0.0, 7.931, -2.403], [1.602, 6.798, -2.403], [0.0, 3.399, -2.403], [3.205, 4.532, -0.801], [-1.602, 5.665, -0.801], [0.0, 4.532, -0.801], [1.602, 5.665, -0.801], [1.602, 2.266, 0.801], [0.0, 7.931, 0.801], [-1.602, 2.266, 0.801], [0.0, 3.399, 0.801], [0.0, 0.0, 2.403], [-1.602, 5.665, 2.403], [0.0, 4.532, 2.403], [1.602, 5.665, 2.403], [1.602, 2.266, 4.006], [0.0, 7.931, 4.006], [1.602, 6.798, 4.006], [0.0, 3.399, 4.006], [-0.012, -0.001, 5.603], [-1.606, 5.652, 5.612], [0.008, 4.532, 5.622], [1.602, 5.672, 5.598], [-1.606, 2.292, 7.176], [-0.015, 7.919, 7.194], [1.6, 2.238, 7.224], [0.01, 3.39, 7.235], [1.602, 5.75, 8.771], [3.142, 4.522, 8.766], [-1.612, 5.605, 8.831], [0.048, 4.537, 8.84], [-1.58, 6.671, 10.43], [-0.316, 8.194, 10.497], [0.35, 3.654, 10.619], [1.522, 6.318, 11.501], [-1.702, 5.673, 12.15], [0.298, 3.948, 13.679], [-0.691, 6.81, 13.781], [-2.827, 4.801, 14.489], [1.47, 6.612, 14.595], [1.217, 4.88, 16.423], [-0.893, 6.769, 16.635], [-0.913, 3.106, 17.245], [0.181, 0.442, 17.469], [-0.017, 7.787, 19.279], [1.097, 5.137, 19.4]]}}, {"contact_face": "(110)", "contact_strains_percent": [2.2, -2.6], "area_angstrom2": 43.6, "formula": "B36P39Si12Y16", "electron_barrier_eV": 1.42, "hole_barrier_eV": 0.53, "interface_energy_J_per_m2": 0.83, "rough_electron_barriers_at_the_semiconductors_upper_and_lower_faces_from_the_field_in_its_middle_eV": [1.73, 1.11], "k_mesh": [6, 4, 1], "largest_force_eV_per_angstrom": 0.109, "relaxation_settled": true, "thickest_mixed_layer_angstrom": 0.0, "contact_atoms": 28, "contact_atoms_over_3.6_angstrom_from_the_semiconductors": 20, "structure_from_the_learned_potential": {"lattice_angstrom": [[3.205, 4.532, 0.0], [-6.409, 4.532, 0.0], [-0.171, -2.126, 35.066]], "species": ["Si", "Si", "Si", "Si", "Y", "Y", "Y", "P", "Y", "P", "P", "B", "B", "P", "P", "B", "P", "B", "P", "B", "P", "B", "P", "B", "B", "P", "B", "P", "B", "P", "B", "P", "B", "P", "B", "P", "B", "P", "B", "P", "B", "P", "B", "P", "B", "P", "B", "P", "B", "P", "B", "P", "B", "P", "B", "P", "B", "P", "B", "P", "B", "P", "B", "P", "B", "P", "B", "P", "B", "P", "B", "P", "P", "B", "B", "B", "P", "P", "P", "B", "P", "B", "P", "Y", "Y", "Y", "Y", "Si", "Si", "Si", "Si", "Y", "Y", "Y", "Y", "Si", "Si", "Si", "Si", "Y", "Y", "Y", "Y"], "cartesian_positions_angstrom": [[0.345, 0.829, -14.687], [-2.793, 3.039, -14.637], [1.142, 5.261, -14.088], [-2.012, 7.669, -14.051], [-3.524, 5.448, -13.11], [-0.476, 2.95, -12.745], [2.702, 4.152, -11.8], [-1.734, 4.839, -11.237], [-3.975, 2.861, -11.165], [-4.96, 6.129, -10.941], [-1.862, 1.404, -10.473], [-0.104, 4.666, -10.344], [1.585, 2.28, -8.987], [-3.167, 7.905, -8.991], [-0.01, 3.442, -8.835], [-1.603, 2.297, -8.752], [-3.196, 3.403, -8.674], [-1.598, 6.946, -8.503], [-4.824, 5.69, -7.312], [-6.388, 4.522, -7.284], [1.62, 5.646, -7.214], [0.017, 4.523, -7.198], [-1.6, 5.626, -7.17], [-3.233, 4.581, -7.162], [-1.6, 6.804, -5.586], [-3.211, 3.407, -5.592], [1.6, 2.265, -5.648], [-3.2, 7.937, -5.643], [-1.597, 2.264, -5.609], [0.006, 3.395, -5.606], [-3.205, 4.532, -4.006], [-1.602, 5.665, -4.006], [0.0, 0.0, -4.006], [-4.807, 5.665, -4.006], [0.0, 4.532, -4.006], [-1.602, 1.133, -4.006], [-1.602, 6.798, -2.403], [-3.205, 3.399, -2.403], [1.602, 2.266, -2.403], [-3.205, 7.931, -2.403], [-1.602, 2.266, -2.403], [0.0, 3.399, -2.403], [-3.205, 4.532, -0.801], [-1.602, 5.665, -0.801], [0.0, 0.0, -0.801], [-4.807, 5.665, -0.801], [0.0, 4.532, -0.801], [-1.602, 1.133, -0.801], [-1.602, 6.798, 0.801], [-3.205, 3.399, 0.801], [1.602, 2.266, 0.801], [-3.205, 7.931, 0.801], [-1.602, 2.266, 0.801], [0.0, 3.399, 0.801], [-3.205, 4.532, 2.403], [-1.602, 5.665, 2.403], [0.0, 0.0, 2.403], [-4.807, 5.665, 2.403], [0.0, 4.532, 2.403], [-1.602, 1.133, 2.403], [-1.602, 6.798, 4.006], [-3.205, 3.399, 4.006], [1.602, 2.266, 4.006], [-3.205, 7.931, 4.006], [-1.602, 2.266, 4.006], [0.0, 3.399, 4.006], [-3.201, 4.538, 5.606], [-1.612, 5.67, 5.634], [0.013, 0.004, 5.61], [-4.801, 5.68, 5.598], [-0.023, 4.52, 5.62], [-1.608, 1.102, 5.6], [-3.19, 3.398, 7.187], [1.62, 2.304, 7.182], [-1.644, 2.217, 7.189], [-1.59, 6.827, 7.23], [-0.052, 3.37, 7.246], [-3.185, 7.967, 7.256], [-4.714, 5.693, 8.741], [-6.352, 4.583, 8.808], [1.501, 5.536, 8.815], [-0.092, 4.423, 8.875], [-1.428, 5.943, 9.032], [-3.101, 3.89, 9.946], [0.018, 2.001, 10.537], [-3.117, 7.39, 11.105], [0.035, 5.261, 11.344], [-4.691, 5.199, 12.464], [-1.636, 3.072, 12.534], [-4.034, 2.936, 13.026], [-0.745, 0.604, 13.028], [-2.355, 5.29, 14.214], [0.874, 2.977, 14.151], [-5.505, 4.183, 15.288], [-2.306, 1.915, 15.266], [-3.874, 6.501, 16.432], [-0.662, 4.232, 16.418], [-3.095, 4.19, 17.01], [0.094, 1.92, 16.999], [-1.445, 6.51, 18.164], [1.728, 4.232, 18.139], [-4.641, 5.441, 19.245], [-1.408, 3.156, 19.22]]}, "structure_relaxed_in_r2scan": {"lattice_angstrom": [[3.205, 4.532, 0.0], [-6.409, 4.532, 0.0], [-0.157, -2.14, 35.115]], "species": ["Si", "Si", "Si", "Si", "Y", "Y", "Y", "P", "Y", "P", "P", "B", "B", "P", "P", "B", "P", "B", "P", "B", "P", "B", "P", "B", "B", "P", "B", "P", "B", "P", "B", "P", "B", "P", "B", "P", "B", "P", "B", "P", "B", "P", "B", "P", "B", "P", "B", "P", "B", "P", "B", "P", "B", "P", "B", "P", "B", "P", "B", "P", "B", "P", "B", "P", "B", "P", "B", "P", "B", "P", "B", "P", "P", "B", "B", "B", "P", "P", "P", "B", "P", "B", "P", "Y", "Y", "Y", "Y", "Si", "Si", "Si", "Si", "Y", "Y", "Y", "Y", "Si", "Si", "Si", "Si", "Y", "Y", "Y", "Y"], "cartesian_positions_angstrom": [[0.348, 0.875, -14.695], [-2.773, 3.105, -14.674], [1.152, 5.291, -14.094], [-2.015, 7.706, -14.106], [-3.532, 5.477, -13.104], [-0.46, 2.996, -12.768], [2.704, 4.186, -11.827], [-1.764, 4.876, -11.248], [-3.937, 2.862, -11.205], [-5.001, 6.166, -10.918], [-1.864, 1.404, -10.439], [-0.131, 4.679, -10.32], [1.574, 2.277, -8.978], [-3.17, 7.893, -9.0], [-0.024, 3.442, -8.809], [-1.611, 2.297, -8.724], [-3.203, 3.422, -8.706], [-1.602, 6.94, -8.468], [-4.828, 5.687, -7.297], [-6.385, 4.516, -7.27], [1.623, 5.646, -7.208], [0.015, 4.523, -7.182], [-1.605, 5.61, -7.158], [-3.242, 4.575, -7.146], [-1.608, 6.804, -5.584], [-3.214, 3.399, -5.594], [1.593, 2.263, -5.641], [-3.205, 7.93, -5.641], [-1.595, 2.259, -5.605], [0.005, 3.396, -5.597], [-3.205, 4.532, -4.006], [-1.602, 5.665, -4.006], [0.0, 0.0, -4.006], [-4.807, 5.665, -4.006], [0.0, 4.532, -4.006], [-1.602, 1.133, -4.006], [-1.602, 6.798, -2.403], [-3.205, 3.399, -2.403], [1.602, 2.266, -2.403], [-3.205, 7.931, -2.403], [-1.602, 2.266, -2.403], [0.0, 3.399, -2.403], [-3.205, 4.532, -0.801], [-1.602, 5.665, -0.801], [0.0, 0.0, -0.801], [-4.807, 5.665, -0.801], [0.0, 4.532, -0.801], [-1.602, 1.133, -0.801], [-1.602, 6.798, 0.801], [-3.205, 3.399, 0.801], [1.602, 2.266, 0.801], [-3.205, 7.931, 0.801], [-1.602, 2.266, 0.801], [0.0, 3.399, 0.801], [-3.205, 4.532, 2.403], [-1.602, 5.665, 2.403], [0.0, 0.0, 2.403], [-4.807, 5.665, 2.403], [0.0, 4.532, 2.403], [-1.602, 1.133, 2.403], [-1.602, 6.798, 4.006], [-3.205, 3.399, 4.006], [1.602, 2.266, 4.006], [-3.205, 7.931, 4.006], [-1.602, 2.266, 4.006], [0.0, 3.399, 4.006], [-3.205, 4.546, 5.596], [-1.612, 5.662, 5.621], [0.01, 0.008, 5.607], [-4.802, 5.685, 5.59], [-0.023, 4.516, 5.618], [-1.612, 1.101, 5.593], [-3.192, 3.397, 7.173], [1.629, 2.306, 7.17], [-1.645, 2.206, 7.185], [-1.597, 6.828, 7.21], [-0.054, 3.364, 7.238], [-3.188, 7.973, 7.233], [-4.701, 5.668, 8.7], [-6.347, 4.543, 8.846], [1.503, 5.529, 8.793], [-0.104, 4.417, 8.888], [-1.422, 5.989, 9.02], [-3.029, 3.89, 9.886], [0.053, 1.973, 10.498], [-3.063, 7.379, 11.061], [0.025, 5.292, 11.311], [-4.713, 5.22, 12.481], [-1.588, 3.049, 12.542], [-4.02, 2.929, 13.031], [-0.76, 0.614, 13.031], [-2.336, 5.314, 14.25], [0.894, 2.996, 14.211], [-5.494, 4.199, 15.302], [-2.294, 1.945, 15.283], [-3.85, 6.538, 16.471], [-0.634, 4.274, 16.442], [-3.096, 4.205, 17.036], [0.094, 1.912, 17.023], [-1.428, 6.54, 18.19], [1.738, 4.264, 18.181], [-4.616, 5.451, 19.268], [-1.405, 3.163, 19.249]]}}], "notes_on_the_results": {"notes": ["in cells 1 and 2 the two interfaces together are rich in the semiconductor's anions, as the search could choose among a face's endings and add atoms; a real contact with fewer to draw on could have another barrier", "at hole barriers under 0.37 eV the Fermi level is inside r²SCAN's own valence band, whose holes may hold the barrier up", "the search could add or remove atoms at the chemical potentials given, as if from a reservoir, and the interface energy includes what that gained; had the two crystals been their only source, with pure elements left over, the same cells would give 1.65 J/m², or less if those elements reacted in turn"]}, "run_times": ["structure search with the learned potential PET-MAD, 2 runs (69 to 103 atoms): 386 to 567 s each on 16 vCPUs (AMD EPYC).", "r²SCAN relaxation in our DFT code, 2 runs (69 to 103 atoms): 55 to 59 s each on 16 vCPUs (AMD EPYC, Intel Xeon).", "r²SCAN single point in our DFT code (69 atoms): 81 s on 16 vCPUs (AMD EPYC).", "r²SCAN single point in our DFT code (103 atoms): 83 s on 16 vCPUs (AMD EPYC)."]}